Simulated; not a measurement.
{"fragment": "Al(Me-amd)Cl", "formula": "AlC4H9N2Cl", "abbreviations": {"Me-amd": "N,N'-dimethylacetamidinate, C4H9N2"}, "face": "NiAl(110)", "about": "Part of a network of reactions for the thermal atomic layer deposition of NiAl on itself. The slab was cut from the crystal at rev-vdW-DF2's lattice (a = 2.881 Å), and is 6.2 Å thick, with its lowest 50% of atoms held and Al and Ni outermost. In rev-vdW-DF2 it had the lowest surface energy of 8 endings of 5 low-index faces that aren't polar, each in its smallest cell, at chemical potentials midway between those of the film's equilibria with its two neighbouring solids. In rev-vdW-DF2's tests of this slab with Cl, CO and an adatom, a finer k-mesh than the energies' moved an energy of adsorption by up to 0.02 eV (1.2%), a wider cell (where the site was the same) by 0.01 eV (1.1%), and more held layers by 0.04 eV (2.9%), where the percentages are of those energies' mean size.", "method": "Plane-wave PAW DFT. rev-vdW-DF2 made the structures and vibrations, from starts that learned potentials proposed, and r²SCAN+rVV10, optB88-vdW and RPBE are single points on those structures. optB88-vdW is close kin to rev-vdW-DF2, so their agreement shows little, and RPBE has no dispersion, so it binds large fragments too weakly. A star marks what is adsorbed. Each fragment is alone in its cell on a clean face, where a film that grows is crowded and rough. Energies are electronic, with no zero-point energy unless they say so. The slab is Al32Ni32, with its lowest 32 atoms held, in a cell of 0.94 nm² by 25 Å, with a dipole correction. Its k-mesh is 2×2 shifted for structures and 3×3 for energies, which are extrapolated from a Gaussian smearing of 0.2 eV. Each energy had a search for lower electronic states. rev-vdW-DF2's also tested for a magnet, and the other methods have spin only where it found one. Free molecules and solids were relaxed in rev-vdW-DF2 too, in cells and meshes of their own, and each method has one cutoff for them and the slab. Atoms count as bonded within 1.22 times the sum of their covalent radii plus 0.1 Å, and hollows of different stacking aren't told apart. Wavenumbers are with the slab held still, so by the reduced mass the stretch of a bond to one of its atoms is too low, by up to about half where that atom is much the lighter.", "search": "The learned potential PET-MAD relaxed 112 starts, which were made by docking it at random sites. It then tried 96 changes to the lowest. Another learned potential relaxed 144 more starts. DFT relaxed 5 of the proposed structures.", "known_errors": ["Against 9 binding energies of H, O and small molecules on Ru, Rh and Ir, derived from measurements, the mean absolute error was 0.33 eV (29% of the mean size) in rev-vdW-DF2, 0.49 (43%) in r²SCAN+rVV10, 0.33 (29%) in optB88-vdW and 0.29 (25%) in RPBE. In rev-vdW-DF2, all of them were too strong. RPBE's error is mostly that of NH₃ and two alkanes, which it binds too weakly or not at all. In rev-vdW-DF2, 7 differences between them of over 0.2 eV (0.61 on average) were 25% off, and 100% had the right sign. So rev-vdW-DF2 missed our pass mark (0.2 eV and 25%, with differences under 50% off and 85% right in sign). Trends between faces are barely tested. No measured case had a halogen, a precursor or a large ligand, or was on Mo or a compound.", "In all 26 whole reactions that were checked against tabulated enthalpies (of metal halides, carbonyls and RuO₄), all four methods put the way from the gaseous precursor to the film too far uphill, by a mean 1.6 to 1.9 eV a molecule (47% to 57% of the mean size). Their spread doesn't show this error, and how it's shared among the steps is unknown.", "A random 75 early fragments were searched again, about three times as hard and from another seed. In rev-vdW-DF2 that found a state over 0.1 eV lower (3% of a mean formation energy) in 6 of them, by at most 0.8 eV. The larger ones among them had had about 50 to 65 starts on PET-MAD, where later ones have 112."], "first_starts_that_became_something_else_on_PET-MAD": {"Al(Me-amd)* + Cl*": 3}, "formation_energy_eV": {"reaction": "Al(solid) + 4 CH4(g) + 2 NH3(g) + HCl(g) → Al(Me-amd)Cl* + 7 H2(g)", "rev-vdW-DF2": 0.69, "r²SCAN+rVV10": 1.05, "optB88-vdW": 0.36, "RPBE": 2.9, "range": "2.54 eV, 203% of their mean size (0.69 eV without RPBE)", "signs": "agree"}, "in_rev-vdW-DF2": {"bonded": "Al to 2 Al and 1 Ni; N to 1 Al", "bonds_to_the_slab_Å": {"Al1–Ni(s)": [2.32], "Al1–Al(s)": [2.87, 3.09], "N12–Al(s)": [2.24]}, "own_bonds_Å": {"Al1–N6": 1.98, "C2–N6": 1.45, "Al1–C7": 2.42, "N6–C7": 1.31, "C7–C8": 1.49, "Al1–N12": 1.99, "C7–N12": 1.39, "N12–C13": 1.47, "Al1–Cl17": 2.16}, "bader_charge_e": 0.39, "bader_charges_e": {"Al1": 2.15, "C2": 0.34, "N6": -1.35, "C7": 0.96, "C8": 0.01, "N12": -1.44, "C13": 0.31, "Cl17": -0.84}, "work_function_eV": {"clean": 4.89, "with_it": 3.91}, "d_band_centre_of_the_bonded_atoms_when_clean_eV": -1.53, "largest_move_of_a_slab_atom_Å": 0.21, "wavenumbers_cm-1": "25 46 54 76 80 89 95 107 125 158 171 220 248 262 286 314 319 425 489 547 564 598 787 916 1004 1033 1091 1102 1113 1141 1185 1298 1350 1385 1402 1411 1412 1431 1435 1438 1449 1576 2909 2922 2924 2975 2983 2987 2987 3000 3053", "poses_and_their_eV_above_it_on_the_structures_mesh": [["Al to 2 Al and 1 Ni; N to 1 Al", 0.0], ["Al to 2 Al and 2 Ni; N to 1 Al", 0.0], ["Al to 2 Al and 2 Ni; N to 1 Al (×2)", 0.07]], "structure_Å": "Al1 0.00 0.00 2.07; C2 -2.56 -1.42 3.43; H3 -2.33 -1.69 4.48; H4 -2.36 -2.30 2.80; H5 -3.64 -1.18 3.35; N6 -1.71 -0.33 3.00; C7 -2.00 0.95 3.05; C8 -3.22 1.58 3.63; H9 -2.94 2.21 4.49; H10 -3.66 2.24 2.87; H11 -3.96 0.84 3.95; N12 -1.00 1.68 2.43; C13 -0.64 2.97 3.05; H14 -1.40 3.75 2.85; H15 0.31 3.30 2.62; H16 -0.50 2.85 4.13; Cl17 1.58 -0.33 3.50; Al(s) -1.20 1.82 0.20; Al(s) 2.22 -0.60 0.00; Ni(s) -0.26 -0.55 -0.17"}, "run_times": ["a search for a fragment's poses with the learned potential PET-MAD (81 atoms): 889 s on 16 vCPUs (AMD EPYC).", "relaxations with a learned potential, and not DFT (81 atoms): 35 s on one shared H100.", "rev-vdW-DF2 relaxation of a slab, 6 runs (64 to 81 atoms): 23 to 416 s each on 16 vCPUs (AMD EPYC).", "rev-vdW-DF2 single point on a slab, with a search for lower electronic states, 4 runs (64 to 81 atoms): 12 to 266 s each on 16 vCPUs (AMD EPYC).", "r²SCAN+rVV10 single point on a slab, with a search for lower electronic states, 2 runs (64 to 81 atoms): 68 to 95 s each on 16 vCPUs (AMD EPYC).", "optB88-vdW single point on a slab, with a search for lower electronic states, 2 runs (64 to 81 atoms): 25 to 57 s each on 16 vCPUs (AMD EPYC, Intel Xeon).", "RPBE single point on a slab, with a search for lower electronic states, 2 runs (64 to 81 atoms): 17 to 40 s each on 16 vCPUs (AMD EPYC).", "rev-vdW-DF2 force constants of an adsorbate by finite differences in the DFT code, 3 runs (81 atoms): 429 to 466 s each on 16 vCPUs (AMD EPYC)."]}